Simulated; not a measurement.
{"property": "capture of carriers at a defect's level", "host": "monoclinic HfO₂", "formula": "HfO2", "space_group": "P2_1/c", "defect": "La on a site of Hf next to Sc on a site of Hf", "symbol": "La_Hf–Sc_Hf", "level": "(-1/-2)", "series": ["Capture at the levels of La_Hf–Sc_Hf in monoclinic HfO₂", "Capture at the (-1/-2) level of La_Hf in monoclinic HfO₂, alone and with a neighbouring defect", "Capture at the (-1/-2) level of Sc_Hf in monoclinic HfO₂, alone and with a neighbouring defect"], "method": "Every value is calculated by DFT, and not measured, in our plane-wave PAW DFT code. Each is under its method's name: the screened hybrid HSE06; DD-r²SCAN, which is r²SCAN with a share of 1/ε∞ = 0.22 of unscreened exact exchange; the middle-range hybrid HISS; or plain r²SCAN, whose gap is too narrow. The cell has 144 sites, on r²SCAN's lattice, with one mean-value k-point and smooth cutoffs centred on 510 eV (HSE06 and HISS) and 540 eV (DD-r²SCAN and r²SCAN). Each charge's start came from a search of many sites, shapes and spins in r²SCAN and HSE06, on an earlier build. HSE06 relaxed those starts. To find two states that a downhill path joins, one charge's structure is then given the other charge and relaxed. Each method relaxed both states at those spins, and followed each along the line through the minima, with closed shells kept unpolarised. Lower electronic states were searched for at both minima's structures, and not at the other points. The points take a looser SCF tolerance than the default, which moved a test's energy by under 0.2 meV. Where the carrier leaves its orbital on the defect, the difference of the two curves is extended as a straight line. Levels have Kumagai and Oba's correction (Phys. Rev. B 89, 195205), and count from that method's own band edges. The ions beyond the cell are added, as a second vibration that a point charge displaces, to the relaxation energies, Huang–Rhys factors, light, barriers and cross-sections. Cross-sections follow Alkauskas, Yan and Van de Walle (Phys. Rev. B 90, 075202), on each method's anharmonic curves. All take HSE06's electron–phonon coupling with the bands within 26 meV of the edge, uncorrected for the cell's charge, and a point charge's Sommerfeld factor at HSE06's harmonic mean mass. That analysis is by our own code. There is no spin–orbit coupling, dispersion term, vibrational entropy or narrowing of the gap by vibrations.", "lab_check": {"result": "This kind missed most of the marks that were set before it was compared with measurements. Only its levels passed. The figures are HSE06's, mostly for Si, Ge and GaN, and no gate oxide or silicon nitride was checked.", "levels": "Passed in HSE06 and DD-r²SCAN, and missed in the other two. 55 of 57 were found, and missed by 0.13 eV on average (10% of the gap), and by up to 0.67. DD-r²SCAN's missed by 0.13, HISS's by 0.18 and r²SCAN's by 0.28. Differences within a host missed by 0.14 eV, which is 90% of their mean size, though those over 0.2 eV had the right sign in 93% of pairs. The only three in oxides (Ga₂O₃ and ZnO) were all about 0.4 eV too shallow (34 to 71% of their depth). HSE06's gaps of GaN and AlN are 8% too narrow, and the other hybrids' 5 to 16% too wide. Oxides' gaps may be further off.", "relaxation_energies": "Missed. 20 were too large by 0.17 eV on average (53% of the measured mean), as an offset and not a factor, and the other hybrids' were larger still. In GaN about 0.07 eV of that comes from how the measured ones are defined. Changes within a host were good to 28%, and those over 0.1 eV had the right sign in 96% of pairs. Ten phonon energies were 37% too low, largely as they leave out the ions beyond the cell.", "light": "Missed. All 16 energies were too low, by 0.45 eV on average (17%; DD-r²SCAN's missed by 12% and HISS's by 11%) and by up to 1.3 in ZnO, though changes over 0.2 eV within a host all had the right sign. Ten widths in GaN were within 11% on average, but their order was unreliable.", "cross_sections": "Missed badly. 30 of 44 got a value. The 16 that release under three times their relaxation energy were off by a median factor of 10, and by up to 10⁵. The other 14 were off by a median factor of about 6,000, and by up to 10¹⁰ or more, nearly all too low, as were all 7 at attractive centres.", "barriers": "Missed. The cross-sections' own had a value for only 11, which missed by 0.02 eV on average, or as much as their size. Of the 16 classical barriers on the curves, 8 were under 0.1 eV, and the rest were 0.12 to 2.3 eV. So a high barrier or a small cross-section here doesn't show that the real capture is slow."}, "known_error": "A random sample, of 69 levels of 25 defects, was repeated in HSE06 in a cell about twice as large, at one k-point. In gaps over 2 eV the levels moved by 0.3% of the gap on average, the relaxation energies by 1.5% of their mean and the barriers by 5% of theirs. In narrower gaps those were 1.3%, 7% and 27%, the last mostly in a few cases. Cross-sections typically moved under twofold, but at worst by over 10⁵ (in Ge). By the later, fuller set of those repeats, about one in nine distances between the minima, and one in seven Huang–Rhys factors, moved by 10% or more. Searching 26 crossings in all coordinates changed their barriers by about 20% of their mean, and lowered 5 by over 0.1 eV. In a small cell, VASP's HSE06 repeated 172 sums of the two relaxation energies to 0.3% of their mean in the wider gaps, and to 0.5% in the narrower. In one more it ended in another electronic state, and was 55% higher. A barrier that rests on an extended curve is rough. Searching 61 defects again, with three times the random moves, found a lower state at 7 of their 183 stable charges (4%).", "definitions": "Q is the mass-weighted distance along the straight line from the higher charge's minimum (x = 0) to the lower's (x = 1). A charge's relaxation energy is its energy at the other's structure above its own minimum. Its phonon energy is from the cell's curvature along Q about that minimum, and its Huang–Rhys factor counts the phonons in its relaxation. A barrier on the curves is the least classical energy at which the two states meet, with the carrier at its band's edge. Tunnelling or a crossing off the line can make a real activation energy far lower, and a repulsive centre's field adds to it. Marcus's is (released − λ)²/4λ, for the mean relaxation energy λ, where the two are within twofold. A capture is inverted if it releases more than the final charge's relaxation energy. Light's energies are vertical ones, between the level and that band's edge. They're given where they lie in the gap and both charges keep the carrier on the defect, and don't show that it glows. A width is at half height, for a Gaussian. It takes one vibration along the line for all those in the cell, and so is narrower than they would give wherever soft and stiff ones both take part. A cross-section is for direct capture by many phonons alone, into one final structure, and is the coefficient over √(3kT/m), with the density-of-states mass. It leaves out capture through excited or hydrogen-like states, other vibrations, Auger capture and light, so a real one can be far larger. The carrier is taken to be in its band, though many oxides trap holes by themselves. A host's atom between the sites, with an empty site beside it, has sometimes just swung aside by about 1 Å, with its bonds whole. A small v is a vacancy.", "notes_with_values_in_HSE06_unless_they_name_another_method": ["In this host HSE06 traps a hole with no defect, about 0.11 eV from its band's edge. So a defect binds one only by as much as its level is deeper than that.", "Some of these results are doubtful; see the notes after them."], "band_gap_eV": {"HSE06": 5.72, "DD-r²SCAN": 6.58, "HISS": 6.58, "r²SCAN": 4.59}, "level_above_valence_band_eV": {"HSE06": 1.31, "DD-r²SCAN": 1.76, "HISS": 1.76, "r²SCAN": 0.67}, "distance_between_the_minima_u½Å": {"HSE06": 3.23, "DD-r²SCAN": 3.25, "HISS": 3.21, "r²SCAN": 3.09}, "longest_move_of_an_atom_Å": {"HSE06": 0.25, "DD-r²SCAN": 0.25, "HISS": 0.25, "r²SCAN": 0.22}, "part_of_each_relaxation_energy_from_ions_beyond_the_cell_eV": 0.28, "states": [{"charge": -1, "net_spin_μB": 1, "structure_in_HSE06": "One La lies on a 7-fold site of Hf, with 7 O at 2.23 to 2.47 Å. One Sc lies on a 7-fold site of Hf, with 7 O at 2.02 to 2.62 Å. Those two atoms are 3.83 Å apart.", "relaxation_is_a_rough_one_from_an_extended_curve_in": "r²SCAN", "relaxation_energy_eV": {"HSE06": 1.12, "DD-r²SCAN": 1.22, "HISS": 1.33, "r²SCAN": 0.96}, "phonon_energy_meV": {"HSE06": 29, "DD-r²SCAN": 30, "HISS": 32, "r²SCAN": 25}, "Huang_Rhys_factor": {"HSE06": 32.0, "DD-r²SCAN": 35.0, "HISS": 36.0, "r²SCAN": 30.0}}, {"charge": -2, "net_spin_μB": 0, "structure_in_HSE06": "One La lies on a 7-fold site of Hf, with 7 O at 2.22 to 2.46 Å. One Sc lies on a 7-fold site of Hf, with 7 O at 1.97 to 2.51 Å. Those two atoms are 3.82 Å apart.", "relaxation_energy_eV": {"HSE06": 1.54, "DD-r²SCAN": 1.6, "HISS": 1.7, "r²SCAN": 1.29}, "phonon_energy_meV": {"HSE06": 31, "DD-r²SCAN": 32, "HISS": 33, "r²SCAN": 29}, "Huang_Rhys_factor": {"HSE06": 44.0, "DD-r²SCAN": 45.0, "HISS": 46.0, "r²SCAN": 38.0}}], "electron_capture": {"reaction": "La_Hf–Sc_Hf(-1) + e⁻ → La_Hf–Sc_Hf(-2)", "centre": "repulsive", "energy_released_eV": {"HSE06": 4.41, "DD-r²SCAN": 4.82, "HISS": 4.82, "r²SCAN": 3.92}, "Marcus's_barrier_eV": {"HSE06": 1.78, "DD-r²SCAN": 2.06, "HISS": 1.79, "r²SCAN": 1.74}, "emitted_light_eV": {"HSE06": 2.87, "DD-r²SCAN": 3.22, "HISS": 3.11, "r²SCAN": 2.63}, "its_width_at_0_K_eV": {"HSE06": 0.62, "DD-r²SCAN": 0.64, "HISS": 0.66, "r²SCAN": 0.58}, "absorbed_light_that_frees_the_carrier_eV": {"HSE06": 5.54, "DD-r²SCAN": 6.05, "HISS": 6.15}, "direct_multiphonon_cross_section_at_300_K_cm²": {"HSE06": "under 1e-24", "DD-r²SCAN": "under 1e-24", "HISS": "under 1e-24", "r²SCAN": "under 1e-24"}, "in_HSE06": {"coupling_eV_per_u½Å": 0.019, "coupling_taken_at": "La_Hf–Sc_Hf(-2)", "Sommerfeld_factor_at_300_K": 0.009}}, "hole_capture": {"reaction": "La_Hf–Sc_Hf(-2) + h⁺ → La_Hf–Sc_Hf(-1)", "centre": "attractive", "energy_released_eV": {"HSE06": 1.31, "DD-r²SCAN": 1.76, "HISS": 1.76, "r²SCAN": 0.67}, "barrier_rests_on_an_extended_curve_in": "HSE06, DD-r²SCAN, HISS and r²SCAN", "barrier_on_the_curves_eV": {"HSE06": 0.01, "DD-r²SCAN": 0.09, "HISS": 0.05, "r²SCAN": 0.02}, "Marcus's_barrier_eV": {"HSE06": 0.0, "DD-r²SCAN": 0.02, "HISS": 0.01, "r²SCAN": 0.05}, "emitted_light_eV": {"HSE06": 0.18, "DD-r²SCAN": 0.53, "HISS": 0.43}, "absorbed_light_that_frees_the_carrier_eV": {"HSE06": 2.85, "DD-r²SCAN": 3.36, "HISS": 3.46, "r²SCAN": 1.96}, "doubts_on_the_cross_section": "A value over 1.4e-14 cm² passes what s-wave scattering allows at 300 K, so it only shows that the capture is very fast.", "direct_multiphonon_cross_section_at_300_K_cm²": {"HSE06": 1.1e-13, "DD-r²SCAN": 1.7e-14, "HISS": 4e-14, "r²SCAN": 5.2e-14}, "its_range_among_the_hybrids_in_decades": 0.8, "in_HSE06": {"coupling_eV_per_u½Å": 0.01, "coupling_taken_at": "La_Hf–Sc_Hf(-1)", "Sommerfeld_factor_at_300_K": 30.0, "coefficient_at_300_K_cm³_per_s": 7.5e-07, "cross_section_cm²": {"150 K": 2.2e-13, "450 K": 7.5e-14}, "its_activation_energy_near_300_K_eV": -0.03}}, "agreement_between_methods": {"the_level_lies": {"in the gap's lower half": "HSE06, DD-r²SCAN, HISS and r²SCAN"}, "the_lower_barrier_on_the_curves_is": {"the hole's": "HSE06, DD-r²SCAN, HISS and r²SCAN"}, "the_electron's_capture_is": {"inverted": "HSE06, DD-r²SCAN, HISS and r²SCAN"}, "the_hole's_capture_is": {"inverted": "HSE06, DD-r²SCAN and HISS", "not inverted": "r²SCAN"}, "range_of_λ_among_the_hybrids_as_percent_of_its_mean": 13}, "atoms_in_HSE06": {"orbital_that_takes_the_carrier": "By Löwdin's projections at x = 0.5 and one k-point, which can make like atoms differ, it has 40% on O2 (mostly p), 36% on O13 (mostly p) and 5% on La1 (mostly p), and 3% on the half of the atoms that is furthest from the defect.", "bonds_and_near_distances_that_change_most_Å_from_-1_to_-2": ["O2–O13 2.11 → 2.44", "O2–La1 2.350 → 2.220", "O4–La1 3.405 → 3.530", "O3–Sc1 2.104 → 2.227", "O13–Sc1 2.623 → 2.510", "Hf2–O13 2.153 → 2.045", "Hf1–O14 2.075 → 2.161"], "columns": "atom | place at x = 0, in Å from the defect's middle | move to x = 1, in Å | moments at x = 0 and 1, in μB | Bader charges likewise", "nearest_atoms": ["La1 | -1.37 1.31 0.26 | -0.09 0.04 0.01 | 0.04 0.00 | 2.19 2.17", "Sc1 | 1.37 -1.31 -0.26 | -0.01 0.11 0.11 | 0.00 0.00 | 2.17 2.17", "O1 | -0.45 -2.18 -0.39 | 0.02 -0.03 -0.01 | 0.00 0.00 | -1.37 -1.37", "O2 | 0.72 0.35 0.72 | -0.24 0.00 -0.03 | 0.46 0.00 | -1.07 -1.35", "O3 | 2.48 -2.73 -1.35 | 0.00 0.01 0.02 | 0.00 0.00 | -1.41 -1.41", "O4 | 0.52 -0.42 -1.98 | 0.04 -0.03 -0.03 | 0.00 0.00 | -1.37 -1.37", "O5 | 2.04 -2.59 1.31 | -0.01 -0.02 0.01 | 0.00 0.00 | -1.41 -1.42", "O6 | 2.94 -0.03 -1.12 | 0.00 0.01 0.01 | 0.00 0.00 | -1.42 -1.42", "O7 | -0.34 3.17 -0.43 | -0.02 0.03 0.00 | 0.00 0.00 | -1.35 -1.35", "O8 | -2.34 -0.16 -1.23 | -0.01 -0.01 -0.01 | 0.00 0.00 | -1.40 -1.40", "O9 | -0.73 2.11 2.39 | 0.00 0.02 0.01 | 0.01 0.00 | -1.35 -1.35", "O10 | -2.74 -0.22 1.56 | -0.04 -0.01 0.02 | 0.00 0.00 | -1.40 -1.40", "O11 | -2.71 2.55 -1.40 | -0.04 0.03 -0.03 | 0.01 0.00 | -1.40 -1.40", "O12 | -3.15 2.61 1.37 | -0.06 0.03 0.03 | 0.01 0.00 | -1.40 -1.41", "O13 | 2.59 0.02 1.64 | 0.10 -0.06 -0.01 | 0.43 0.00 | -1.12 -1.39", "Hf1 | 0.96 1.06 2.66 | 0.01 -0.06 -0.12 | 0.00 0.00 | 2.74 2.74", "Hf2 | 3.14 -1.60 2.95 | 0.02 0.05 -0.02 | 0.01 0.00 | 2.76 2.75", "O14 | 1.61 2.53 3.97 | 0.00 -0.02 -0.03 | 0.00 0.00 | -1.41 -1.41"]}, "curves_in_HSE06": {"columns": "x | Q in u½Å | the cell's energy in eV above its own minimum, of La_Hf–Sc_Hf(-1) | of La_Hf–Sc_Hf(-2). Brackets mark a point that the curve leaves out, as one charge's electrons are changing their state there or before it, and a dash one that wasn't obtained.", "points": ["-1.41 | -4.56 | 2.622 | (7.800)", "-1.07 | -3.45 | 1.422 | 5.761", "-0.73 | -2.35 | 0.621 | 3.929", "-0.38 | -1.22 | 0.159 | 2.442", "0.00 | 0.00 | 0.000 | 1.259", "0.25 | 0.81 | 0.062 | 0.699", "0.50 | 1.62 | 0.239 | 0.307", "0.75 | 2.43 | 0.509 | 0.076", "1.00 | 3.23 | 0.841 | 0.000", "1.34 | 4.33 | (1.117) | 0.138", "1.71 | 5.52 | – | 0.600", "2.08 | 6.73 | – | 1.402", "2.47 | 7.98 | – | 2.604"]}, "host_crystal": {"primitive_cell_Å": ["5.1136 0.0000 -0.0068", "0.0000 5.1816 0.0000", "-0.8647 0.0000 5.2237"], "supercell_matrix": [[-1, 2, -1], [1, 2, 1], [2, -1, -1]], "nearest_image_Å": 12.4, "means_over_directions_in_r²SCAN": {"optical_permittivity": 4.55, "static_permittivity": 17.6, "mean_longitudinal_optical_phonon_meV": 83}, "masses_of_one_band_and_valley_in_HSE06": {"electron": {"density_of_states": 1.6, "harmonic_mean": 1.3}, "hole": {"density_of_states": 3.1, "harmonic_mean": 2.7}}}, "notes_on_the_results": {"notes_with_values_in_HSE06_unless_they_name_another_method": ["La_Hf–Sc_Hf(-1) is never the lowest charge (a negative U), by at least 0.05 eV: 0 and -2 are equal at 1.36 eV from the valence band's edge.", "In the search for starts this pair at -2 lay above its separated parts at every Fermi level, so there it isn't bound, and would last only while they can't move."]}, "run_times": ["HSE06 relaxation and search for lower electronic states in our DFT code, 3 runs (144 atoms): 31 to 33 s each on one H100.", "HSE06 in our DFT code: both charges' relaxations, the points of both curves, and the searches for lower electronic states (144 atoms): 287 s on one H100.", "HSE06 relaxation of the perfect supercell, and band edges in the primitive cell, in our DFT code (144 atoms): 19 s on one H200.", "HSE06 electron–phonon couplings with the band edges in our DFT code (144 atoms): 156 s on one H100.", "DD-r²SCAN in our DFT code: both charges' relaxations, the points of both curves, and the searches for lower electronic states (144 atoms): 270 s on one H100.", "DD-r²SCAN relaxation of the perfect supercell, and band edges in the primitive cell, in our DFT code (144 atoms): 17 s on one H200.", "HISS in our DFT code: both charges' relaxations, the points of both curves, and the searches for lower electronic states (144 atoms): 280 s on one H100.", "HISS relaxation of the perfect supercell, and band edges in the primitive cell, in our DFT code (144 atoms): 49 s on one H200.", "r²SCAN in our DFT code: both charges' relaxations, the points of both curves, and the searches for lower electronic states (144 atoms): 1,353 s on 32 vCPUs (AMD EPYC 9755).", "r²SCAN relaxation of the perfect supercell, and band edges in the primitive cell, in our DFT code (144 atoms): 20 s on 32 vCPUs (AMD EPYC)."]}